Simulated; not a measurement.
{"formula": "BaAg2GeS4", "space_group": "I222", "property": "large polarons", "method": {"name": "r²SCAN, by Fröhlich's model and Feynman's solution of it, from the band masses, the Born charges and the vibrations at Γ", "program": "dft", "known_error": "In our tests on six simple semiconductors and halides, the electrons' coupling lay within 20% of the value that follows from measurements in five (listed by Devreese, arXiv:cond-mat/0004497) and was half of it in CuCl (whose measured phonon we took from memory), and holes, edges of d or f bands and compounds of Pb, Bi or Po weren't tested."}, "notes": ["Masses are in electron masses, at the polar phonons' energy from each band edge, and α is the Fröhlich coupling. The model leaves out short-range forces, which can trap a carrier whatever its α.", "Here k is in the reciprocal vectors of the cell that is given.", "The remaining notes are on the crystal's structure and ground state.", "r²SCAN puts Cu's and Ag's filled d levels too high, so such a compound's gap is typically 0.6 to 1.1 eV too narrow, and can close."], "caution": "Some of these results are doubtful; see the notes after them.", "structure": {"cell": {"a": 6.743, "b": 7.038, "c": 8.059}, "sites": [["Ag", "4i", 0, 0, 0.3063], ["Ba", "2b", 0.5, 0, 0], ["Ge", "2d", 0, 0.5, 0], ["S", "8k", 0.1896, 0.315, 0.1577]], "relaxed_in": "r²SCAN", "starting_structure": "a calculated one from the Open Quantum Materials Database"}, "values": {"electron_frohlich_coupling": 1.15, "electron_polaron_binding_meV": 26, "electron_polaron_mass_m_e": 0.34, "hole_frohlich_coupling": 1.5, "hole_polaron_binding_meV": 34, "hole_polaron_mass_m_e": 0.63, "mean_longitudinal_polar_phonon_meV": 22}, "ground_state": {"method": "r²SCAN", "program": "dft", "energy_above_hull_meV_per_atom": 0, "magnetic_order": "none"}, "notes_on_the_results": {"notes": ["ε∞ is 5.89 and ε₀ is 11.7, and 1/ε∞ − 1/ε₀, as a mean over directions, is 0.0838. The longitudinal polar modes that screen most lie between 10 and 50 meV. One mean stands for them only roughly.", "Electrons, at Γ: the conductivity mass is 0.27, and α uses ⟨√m⟩² = 0.28. Summed over the polar modes, α is 1.15, and with a mean phonon of 22 meV the length √(ħ/2mω) is 24.6 Å. The polaron is bound by 26.2 meV, and its mass is 0.34. Another valley at the zone-boundary point k = (0, 0, 1), 0.08 eV further from the gap, is left out.", "Holes, at the zone-boundary point k = (0, 0, 1): the conductivity mass is 0.47, and α uses ⟨√m⟩² = 0.48. Summed over the polar modes, α is 1.50, and with a mean phonon of 22 meV the length √(ħ/2mω) is 18.8 Å. The polaron is bound by 34.4 meV, and its mass is 0.63.", "With so narrow a calculated gap, ε∞ and a light band's mass can be far off, and the polarons' values with them."]}, "run_times": {"this_property": ["r²SCAN DFPT Γ-point phonons, permittivity and Born charges with their ground state (8 atoms, 5×5×5 k-mesh, further k-points of its own for the field's response): 88 s on 16 vCPUs (Intel Xeon).", "r²SCAN single point with band energies, 4 runs (8 atoms, 4×4×4 k-mesh): from 15 s (bands at 4 k-points) to 38 s (bands at 56 k-points) on 4 vCPUs (Intel Xeon), summing to 1.7 min.", "Together these used 30 vCPU-minutes."]}}